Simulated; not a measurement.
{"formula": "YSc4Pt5", "space_group": "P4/mmm", "property": "orbital make-up of the electronic states", "method": {"name": "r²SCAN, with Löwdin's projections of the states", "program": "our DFT code", "known_error": "In our tests on 61 crystals, our DFT code and VASP agreed within 0.05 eV on a centre and 1 point on a share nine times in ten, but another choice of orbitals often changes a share by 10 to 60% of itself, and typically moves a centre by 0.1 eV, or by 0.3 for an early metal's d and 0.7 for a metal's p."}, "notes": ["Our DFT code projects the states on free atoms' orbitals, made orthogonal by Löwdin's method, and our own script averages over energy, so counts and shares are approximate.", "A shell's centre is the mean energy of the middle 80% of its filled states, over all its element's atoms, and its marks are the means around their 10% and 90% points. Its count includes its share of the bonds, so a formally empty shell has one too.", "Energies are from the Fermi level, and states are counted down to −12 eV, or −17 for Y 4d and Sc 3d. A shell may have gaps between its marks, so its centre is a mean and needn't be a level. Weight in a distant band can pull a mark far out, and the centre too.", "Densities of states are of both spins, and are converged to about 5%, except beside narrow peaks and in dips. Those at the Fermi level are averaged over about 0.1 eV, so beside a steep edge they take in its tail.", "The rest of the states lies in shells that aren't named, such as most elements' outer s, or in no orbital, as between the atoms. Most metals' empty p shells aren't projected on, so their neighbours' counts and shares take in part of that weight.", "The d shells of Y and Sc are wide enough to take in part of the neighbours' states, so their weight in the filled states and at the Fermi level can be too high.", "These states are calculated without spin–orbit coupling, which would split Pt 5d."], "structure": {"cell": {"a": 3.331, "c": 16.538}, "sites": [["Y", "1a", 0, 0, 0], ["Sc", "2g", 0, 0, 0.2092], ["Sc", "2g", 0, 0, 0.4035], ["Pt", "1d", 0.5, 0.5, 0.5], ["Pt", "2h", 0.5, 0.5, 0.1184], ["Pt", "2h", 0.5, 0.5, 0.3096]], "relaxed_in": "r²SCAN", "starting_structure": "a calculated one from the Alexandria database"}, "values": {"filled_shells": {"Y 4d": {"electrons_per_atom": 2.1, "centre_eV": -2.9, "lower_mark_eV": -5.1, "upper_mark_eV": -0.4}, "Sc 3d": {"electrons_per_atom": 1.8, "centre_eV": -3.09, "lower_mark_eV": -5.3, "upper_mark_eV": -0.4}, "Pt 5d": {"electrons_per_atom": 9.0, "centre_eV": -3.76, "lower_mark_eV": -5.0, "upper_mark_eV": -2.3}}, "states_at_the_fermi_level_per_eV_per_atom": 0.45, "mean_states_per_eV_per_atom_in_ranges_from_the_fermi_level": {"−1.5 to 0 eV": 0.42, "−0.3 to 0 eV": 0.47, "0 to 0.3 eV": 0.5, "0 to 1.5 eV": 0.92}, "shares_at_the_fermi_level_percent": {"Sc 3d": 39, "Pt 5d": 20, "Y 4d": 10, "the rest": 31}, "states_at_the_fermi_level_per_eV_per_atom_of_its_element": {"Y 4d": 0.45, "Sc 3d": 0.44, "Pt 5d": 0.18}}, "ground_state": {"method": "r²SCAN", "program": "our DFT code", "energy_above_hull_meV_per_atom": 29, "magnetic_order": "none"}, "notes_on_the_results": {"notes": ["Within 1.5 eV of the Fermi level the density of states, per eV and atom and averaged over about 0.1 eV, is highest (1.34) at +1.30 eV. Within 1.5 eV of the Fermi level it is lowest (0.29) at −1.15 eV."]}, "run_times": {"this_property": ["Our DFT code, r²SCAN single point with density of states (10 atoms, 363 k-points, 1,600-point k-mesh for the density of states): 22 s on 16 vCPUs (AMD EPYC)."]}}